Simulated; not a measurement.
{"formula": "TiTaPt6", "space_group": "P4/mmm", "property": "relaxed structure and formation energy", "method": {"name": "r²SCAN", "program": "our DFT code", "known_error": "On alloys and other crystals with few anions or none in our tests, it missed measured formation enthalpies by 0.05 eV per atom and volumes by 1.5% on average. Its competing phases and elements may have used any of our builds. Put on one zero, their energies agreed within 0.13 meV per atom in nine of ten, but about one magnetic run in fifty ended in another state."}, "notes": ["A learned potential took the relaxation's first steps, and DFT finished it. No distortion of lower symmetry was looked for, except any that an order of spins or orbitals brings, so the crystal may be unstable against one.", "The values with spin–orbit coupling rest on a further run, with no atom moved and the spins started along c. All the others leave it out. In our tests on six compounds, our DFT code and VASP differed by 0.01 eV per atom on average in the coupling's effect on the formation energy.", "The hull is built from a list of measured and predicted phases of these elements, in the same method. Most of those were relaxed by a learned potential and then loosely by DFT, which in a few left the potential's cell as it was.", "In our tests the cohesive energies of 22 transition metals missed by 0.4 eV per atom on average, and a compound carries its elements' errors in proportion.", "The states at the Fermi level are averaged over about 0.1 eV.", "A label such as Pt1 counts that element's sites, in the structure's order.", "The formation energy is relative to ω-Ti (lower in r²SCAN than its usual form), bcc Ta and fcc Pt.", "Our list of phases has no other structure of this formula, so none was compared.", "r²SCAN can give a metal moments that are too large, or that the real one lacks, and can choose the wrong order."], "values": {"formation_energy_eV_per_atom": -0.763, "energy_above_hull_meV_per_atom": 82, "cohesive_energy_eV_per_atom": 6.6, "band_gap_eV": 0.0, "states_at_fermi_level_per_eV_per_atom": 0.75, "unenhanced_sommerfeld_coefficient_mJ_per_K2_per_mol_of_atoms": 1.77, "density_g_per_cm3": 18.88, "volume_Å3_per_atom": 15.39, "magnetic_order": "antiferromagnetic", "kind_of_order_is_decided_in_this_method": true, "net_moment_μB_per_formula_unit": 0.0, "formation_energy_with_spin_orbit_eV_per_atom": -0.745, "band_gap_with_spin_orbit_eV": 0.0, "states_at_fermi_level_with_spin_orbit_per_eV_per_atom": 0.77, "dimensions_of_bonding": 3, "is_polar": false, "nearest_neighbours_Å": {"Pt–Pt": 2.79, "Ta–Pt": 2.79, "Ti–Pt": 2.79}, "neighbours": {"Ti": "12 Pt at 2.79 Å [cuboctahedron]", "Ta": "12 Pt at 2.79 Å [cuboctahedron]", "Pt1": "4 Ti at 2.79 Å and 8 Pt at 2.79 Å [cuboctahedron]", "Pt2": "8 Pt at 2.79 Å and 4 Ta at 2.79 Å [cuboctahedron]", "Pt3": "2 Ta at 2.79 Å, 8 Pt at 2.79 Å and 2 Ti at 2.79 Å [cuboctahedron]"}, "shortest_distances_of_other_pairs_Å": {"Ti–Ta": 3.94, "Ti–Ti": 3.95, "Ta–Ta": 3.95}, "lowest_mixture_of_other_formulas": [{"formula": "TaPt3", "space_group": "P2_1/m", "share_of_atoms": 0.5, "formation_energy_eV_per_atom": -0.769, "structure_is_from": "the Materials Project"}, {"formula": "TiPt3", "space_group": "P-3m1", "share_of_atoms": 0.5, "formation_energy_eV_per_atom": -0.921, "structure_is_from": "the Materials Project"}], "energy_above_that_mixture_meV_per_atom": 82}, "structure": {"cell": {"a": 3.951, "c": 7.884}, "sites": [["Ti", "1a", 0, 0, 0], ["Ta", "1b", 0, 0, 0.5], ["Pt", "1c", 0.5, 0.5, 0], ["Pt", "1d", 0.5, 0.5, 0.5], ["Pt", "4i", 0, 0.5, 0.2507]], "relaxed_in": "r²SCAN", "before_relaxation": {"source": "a calculated one from the Alexandria database", "space_group": "P4/mmm", "cell": {"a": 3.978, "c": 7.947}, "sites": [["Ti", "1a", 0, 0, 0], ["Ta", "1b", 0, 0, 0.5], ["Pt", "1c", 0.5, 0.5, 0], ["Pt", "1d", 0.5, 0.5, 0.5], ["Pt", "4i", 0, 0.5, 0.2503]]}}, "run_times": {"relaxation_and_ground_state": ["The learned potential PET-MAD, first guess at the structure, which DFT may not use (8 atoms): 18 s on 4 vCPUs (AMD EPYC).", "Our DFT code, r²SCAN single point, 10 runs: from 9 s (8 atoms, 384 k-points, light settings) to 61 s (8 atoms, 784 k-points, spin-polarised) on 4 vCPUs, summing to 4.6 min.", "Our DFT code, r²SCAN single point, 4 runs (16 atoms, spin-polarised): from 11 s (200 k-points, light settings) to 25 s (392 k-points) on 16 vCPUs (AMD EPYC), summing to 69 s.", "Our DFT code, r²SCAN relaxation (8 atoms, 294 k-points, spin-polarised, 4 steps): 13 s on 16 vCPUs (AMD EPYC).", "Our DFT code, r²SCAN single point with band energies (16 atoms, 392 k-points, bands at 100 k-points, spin-polarised): 34 s on 16 vCPUs (AMD EPYC).", "Our DFT code, r²SCAN single point with density of states (16 atoms, 72 k-points, 576-point k-mesh for the density of states, spin-polarised): 17 s on 16 vCPUs (AMD EPYC).", "Our DFT code, r²SCAN+SOC single point with density of states (16 atoms, 72 k-points, 576-point k-mesh for the density of states): 57 s on 16 vCPUs (AMD EPYC).", "Together these used 70 vCPU-minutes."]}}